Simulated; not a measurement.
{"formula": "CsTiCl3", "space_group": "C2/m", "property": "Bader charges", "method": {"name": "r²SCAN+U+rVV10 (U = 1.4 eV on Ti), with Bader's analysis of the density", "program": "our DFT code", "known_error": "In our tests on over 100 crystals, our DFT code's and VASP's mean charges of an element differed by 0.01 e in the median, and by about 0.3 e at most, in perchlorates, where our DFT code's match a calculation with all the electrons."}, "notes": ["Sites are numbered by element in the order of the structure's list, and are given only where an element's atoms differ by 0.05 e or more.", "A Bader charge is not an oxidation state: in a salt it's usually smaller, and in an alloy it also counts how the atoms share the space.", "Our own script averages the atoms' charges, and gives any maximum of the density on a bond between two like atoms of a non-metal or metalloid to those atoms.", "The remaining notes are on the crystal's structure and ground state.", "In our tests on five chlorides and bromides, the gap in r²SCAN with a U was up to 1.5 eV too narrow.", "r²SCAN+U+rVV10 can choose the wrong magnetic order, or give one to a crystal that really has none.", "With a U, an order of the d orbitals can distort a crystal far more than it really does."], "structure": {"cell": {"a": 12.568, "b": 7.193, "c": 12.31, "beta": 90.12}, "sites": [["Cs", "4i", 0.333, 0, 0.1226], ["Cs", "4i", 0.3334, 0, 0.6267], ["Ti", "2a", 0, 0, 0], ["Ti", "2c", 0, 0, 0.5], ["Ti", "4i", 0.0004, 0, 0.2523], ["Cl", "4i", 0.1614, 0, 0.8741], ["Cl", "4i", 0.1628, 0, 0.3766], ["Cl", "8j", 0.0802, 0.2442, 0.1276], ["Cl", "8j", 0.0802, 0.2445, 0.6245]], "relaxed_in": "r²SCAN+U+rVV10 (U = 1.4 eV on Ti)", "starting_structure": "a calculated one from the Materials Project"}, "values": {"mean_charges_e": {"Cs": 0.88, "Ti": 1.51, "Cl": -0.8}, "charges_of_unlike_sites_e": {"Ti1": 1.47, "Ti2": 1.51, "Ti3": 1.52}, "mean_basin_volumes_Å3": {"Cs": 36.8, "Ti": 11.5, "Cl": 30.3}}, "ground_state": {"method": "r²SCAN+U+rVV10", "program": "our DFT code", "energy_above_hull_meV_per_atom": 0, "magnetic_order": "antiferromagnetic"}, "notes_on_the_results": {"notes": ["The remaining notes are on the crystal's structure and ground state.", "The crystal's relaxation began in space group P6_3/mmc with 10 atoms in the primitive cell, and didn't keep that symmetry."]}, "run_times": {"this_property": ["Our DFT code, r²SCAN+U+rVV10 single point with Bader charges (40 atoms, 54 k-points, spin-polarised): 2.4 min on 16 vCPUs (AMD EPYC)."]}}